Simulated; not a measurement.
{"formula": "SrGa2(P2O7)2", "space_group": "P-1", "property": "Seebeck coefficient against doping and temperature", "of": {"carriers": "holes"}, "method": {"name": "Boltzmann equation at a constant relaxation time, on HSE06's bands with spin–orbit coupling, as our own script fitted them to its levels and r²SCAN's", "program": "The DFT code and BoltzTraP2 26.3.1", "known_error": "In our only tests with gaps over 1 eV in r²SCAN, on three oxides and TiCoSb, whose gaps reach 2.2 eV, it fell short of all 14 measured coefficients, typically by a third."}, "notes": ["BoltzTraP2 interpolated the bands from 251 k-points that symmetry leaves distinct, and misses further points near the edges by about 2 meV.", "Each mass is that of one parabolic band with as many holes and the same conductivity or Seebeck coefficient.", "The values without an axis are for grains of all orientations side by side. In so low a symmetry the axes are the conductivity's principal ones, which are found anew at each doping and temperature.", "While one sign of carrier conducts, the coefficient depends on how the relaxation time changes with energy, and not on its length. The second set of values has scattering in proportion to the density of states, which in doped crystals missed measurements by more, nearly always falling short, and sometimes had the wrong sign.", "Doping only moves the Fermi level in the static crystal's bands, which is crude at 10²¹ per cm³. Phonon drag and polarons are left out, and whether the crystal can be so doped or so heated isn't calculated.", "The remaining notes are on the crystal's structure and ground state.", "The gap in r²SCAN is typically 20 to 30% too narrow, by our tests."], "caution": "Some of these results are doubtful; see the notes after them.", "values": {"net_doping_per_cm3": [1e+18, 1e+19, 1e+20, 1e+21], "seebeck_coefficient_microvolt_per_K": {"300 K": [709, 511, 314, 126], "600 K": [780, 582, 384, 189], "900 K": [817, 618, 420, 223]}, "seebeck_coefficient_with_scattering_by_density_of_states_microvolt_per_K": {"300 K": [663, 465, 268, 82], "600 K": [739, 540, 342, 149], "900 K": [783, 585, 387, 191]}, "seebeck_coefficient_by_axis_microvolt_per_K": {"best conducting": {"300 K": [700, 501, 304, 123], "600 K": [776, 577, 379, 186], "900 K": [816, 618, 419, 222]}, "second": {"300 K": [710, 512, 314, 119], "600 K": [772, 573, 375, 178], "900 K": [803, 605, 406, 208]}, "third": {"300 K": [744, 545, 348, 157], "600 K": [814, 616, 418, 221], "900 K": [847, 648, 450, 252]}}, "conductivity_over_relaxation_time_1e18_per_ohm_m_s": {"300 K": [0.0056, 0.056, 0.55, 4.7], "600 K": [0.0038, 0.038, 0.37, 3.4], "900 K": [0.0027, 0.027, 0.27, 2.5]}, "conductivity_over_relaxation_time_by_axis_1e18_per_ohm_m_s": {"best conducting": {"300 K": [0.0079, 0.078, 0.77, 6.3], "600 K": [0.005, 0.05, 0.49, 4.4], "900 K": [0.0035, 0.035, 0.35, 3.2]}, "second": {"300 K": [0.007, 0.07, 0.69, 5.9], "600 K": [0.0046, 0.046, 0.45, 4.0], "900 K": [0.0032, 0.032, 0.31, 2.8]}, "third": {"300 K": [0.002, 0.02, 0.2, 2.0], "600 K": [0.0018, 0.018, 0.18, 1.7], "900 K": [0.0015, 0.015, 0.15, 1.5]}}, "fermi_level_below_the_valence_band_top_eV": {"300 K": [-0.16, -0.1, -0.04, 0.04], "600 K": [-0.37, -0.25, -0.13, 0.0], "900 K": [-0.61, -0.43, -0.25, -0.06]}, "conductivity_mass_in_electron_masses": {"300 K": [5.0, 5.0, 5.1, 5.9], "600 K": [7.4, 7.4, 7.5, 8.4], "900 K": [10, 10, 10, 11]}, "seebeck_mass_in_electron_masses": {"300 K": [5.3, 5.3, 5.3, 4.8], "600 K": [4.6, 4.6, 4.6, 4.4], "900 K": [4.1, 4.1, 4.1, 3.9]}, "highest_power_factor_over_relaxation_time_1e10_W_per_m_K2_s": {"300 K": 8.4, "600 K": 12, "900 K": 12}, "doping_at_that_power_factor_per_cm3": {"300 K": 5e+20, "600 K": 1e+21, "900 K": 1e+21}, "seebeck_coefficient_at_that_power_factor_microvolt_per_K": {"300 K": 176, "600 K": 189, "900 K": 223}, "gap_of_these_bands_eV": 6.71}, "structure": {"cell": {"a": 4.741, "b": 7.08, "c": 7.732, "alpha": 90.03, "beta": 87.32, "gamma": 73.15}, "sites": [["Sr", "1a", 0, 0, 0], ["Ga", "1b", 0, 0, 0.5], ["Ga", "1e", 0.5, 0.5, 0], ["P", "2i", 0.0362, 0.3766, 0.2434], ["P", "2i", 0.384, 0.2342, 0.6961], ["O", "2i", 0.0961, 0.1836, 0.3372], ["O", "2i", 0.117, 0.6453, 0.9235], ["O", "2i", 0.1777, 0.103, 0.7008], ["O", "2i", 0.1912, 0.4525, 0.6455], ["O", "2i", 0.317, 0.4319, 0.2072], ["O", "2i", 0.3748, 0.8154, 0.4429], ["O", "2i", 0.4896, 0.2433, 0.8809]], "relaxed_in": "r²SCAN", "starting_structure": "a guess, made by putting other elements into another crystal's structure, and relaxing or resizing it with learned potentials"}, "ground_state": {"method": "r²SCAN", "program": "dft", "energy_above_hull_meV_per_atom": 0, "magnetic_order": "none"}, "notes_on_the_results": {"notes": ["The holes are so heavy that they may hop rather than move in bands, which the calculation assumes.", "The bands are r²SCAN's, corrected by a fit to HSE06's own levels at 41 k-points. Near the edges the fit misses a point that is left out of it by about 2 meV, on average.", "The bands have a gap of 6.71 eV, against a gap of 5.51 eV in r²SCAN with spin–orbit coupling.", "Within 0.3 eV of their top, the valence bands have maxima at the zone-boundary point k = (0, 0.5, −0.5) (one valley), at the zone-boundary point k = (0, 0.5, 0) (one valley, 0.11 eV lower), at the zone-boundary point k = (0, 0, 0.5) (one valley, 0.12 eV lower) and at the zone-boundary point k = (0.5, 0.5, 0) (one valley, 0.30 eV lower). Here k is in the reciprocal axes of the conventional cell. Valleys with a barrier of under 15 meV between them count as one.", "The highest power factor is sought among the dopings of 10¹⁷ to 10²¹ per cm³ that give the coefficient the carriers' own sign, and leave the Fermi level within 0.5 eV of the gap. At 600 and 900 K it is still rising at one of those limits."]}, "run_times": {"this_property": ["r²SCAN+SOC single point with band energies, 5 runs (21 atoms, 40 k-points): from 18 s (bands at 11 k-points) to 51 s (bands at 71 k-points) on 16 vCPUs, summing to 3.2 min.", "Gaussian-process model of a hybrid's correction to the bands, 3 runs: 2 s each on 4 vCPUs (AMD EPYC), summing to 6 s.", "HSE06+SOC single point with band energies, 2 runs (21 atoms, 20 k-points, light settings): 2.3 min (bands at 18 k-points) and 3.4 min (bands at 12 k-points) on 16 vCPUs.", "BoltzTraP2, band interpolation and Boltzmann transport (21 atoms, 11 bands, 251 irreducible k-points): 7 s on 4 vCPUs (AMD EPYC).", "BoltzTraP2, band interpolation and search for valleys (21 atoms, 11 bands, 251 irreducible k-points): 4 s on 4 vCPUs (AMD EPYC).", "Together these used 2.4 vCPU-hours."]}}